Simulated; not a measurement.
{"series": "Ru in place of Si at the grain boundaries of MoSi2 (C11b)", "what_changes": "the boundary", "about": "These values are gathered from the members' own records, and the series may have further members that aren't given here. A pair of members is compared in the methods that have both. The methods disagree on it if two put it in opposite orders, each by more than any stated margin, and it's otherwise too close to tell if one is within that margin. Signs are counted likewise. A percentage is null where the mean size is within the margin. Agreement between methods doesn't show that they're right.", "quantities": [{"quantity": "segregation energy, in eV: the guest's lowest form at the boundary less its lowest in the bulk, so negative where it's bound", "methods_and_checks": [{"for": ["(103)[010] symmetric tilt boundary", "(211) twin boundary", "(114)[1-10] symmetric tilt boundary"], "about": "r²SCAN relaxations, from a learned potential's search, with the other methods as single points on those structures, scaled to their own lattices. They're at 0 K, with one guest in a small periodic cell. A guest is kept to its named sort of site, in the bulk too, though it may prefer another. In our tests on 6 cases in conducting compounds, twice the area moved the lowest segregation energy by 0.03 eV on average (3% of the mean size, and at most 0.05 eV), and the change in the work of separation by 0.02 eV on average (2% of the mean size, and at most 0.03 eV). Harder searches on other potentials found a form over 0.05 eV lower, in the bulk or at the boundary, in 1 of 20 random cases, and on the faces in 1 of 20. The wider cells were of NiAl, RuAl and TiN, the searches were in those, ZrN and TaN, and neither had a silicide or an antisite. The perfect crystal's energy, from which a segregation energy counts, is corrected to a cell of 432 sites, by a method's own change there, or else by that of r²SCAN (or RPBE, for RPBE+D4). In MoSi2 and WSi2 a defect's energy can converge slowly with the cell's size. So a weak binding's sign may differ at a lower coverage. Too few measurements could be compared to pass or fail our segregation energies in conducting compounds. Against the only one, a loosely measured free energy in NiAl, r²SCAN bound the guest too strongly, by 438% of the measured size."}, {"for": ["(112)[1-10] symmetric tilt boundary"], "about": "r²SCAN relaxations, from a learned potential's search, with the other methods as single points on those structures, scaled to their own lattices. They're at 0 K, with one guest in a small periodic cell. A guest is kept to its named sort of site, in the bulk too, though it may prefer another. In our tests on 6 cases in conducting compounds, twice the area moved the lowest segregation energy by 0.03 eV on average (3% of the mean size, and at most 0.05 eV), and the change in the work of separation by 0.02 eV on average (2% of the mean size, and at most 0.03 eV). Harder searches on other potentials found a form over 0.05 eV lower, in the bulk or at the boundary, in 1 of 20 random cases, and on the faces in 1 of 20. The wider cells were of NiAl, RuAl and TiN, the searches were in those, ZrN and TaN, and neither had a silicide or an antisite. In MoSi2 and WSi2 a defect's energy can converge slowly with the cell's size. So a weak binding's sign may differ at a lower coverage. For Si sites at this twin the two cells' errors mostly cancel, so the perfect crystal's usual cell is kept. Too few measurements could be compared to pass or fail our segregation energies in conducting compounds. Against the only one, a loosely measured free energy in NiAl, r²SCAN bound the guest too strongly, by 438% of the measured size."}], "members": [{"member": "(103)[010] symmetric tilt boundary", "note": "In the perfect crystal's larger cell, r²SCAN's final single point has forces of up to 0.28 eV/Å, so that form may lie somewhat lower.", "r²SCAN": -2.38, "PBEsol": -2.06, "RPBE": -2.06}, {"member": "(211) twin boundary", "note": "In the perfect crystal's larger cell, r²SCAN's final single point has forces of up to 0.28 eV/Å, so that form may lie somewhat lower.", "r²SCAN": -2.83, "PBEsol": -2.63, "RPBE": -2.56}, {"member": "(112)[1-10] symmetric tilt boundary", "r²SCAN": -2.69, "PBEsol": -2.56, "RPBE": -2.42}, {"member": "(114)[1-10] symmetric tilt boundary", "note": "In the perfect crystal's larger cell, r²SCAN's final single point has forces of up to 0.28 eV/Å, so that form may lie somewhat lower.", "r²SCAN": -4.06, "PBEsol": -3.85, "RPBE": -3.69}], "agreement": {"margin": 0.05, "all methods": {"on_each_member's_sign": {"agree": 4, "disagree": 0}, "on_each_pair's_order": {"agree": 6, "disagree": 0}}, "PBEsol against r²SCAN": {"on_each_member's_sign": {"agree": 4, "disagree": 0}, "on_each_pair's_order": {"agree": 6, "disagree": 0}, "mean_difference": 0.215, "mean_absolute_difference_as_percent_of_the_mean_size": 7.2, "mean_absolute_difference_in_changes_between_members_as_percent_of_their_mean_size": 11.2}, "RPBE against r²SCAN": {"on_each_member's_sign": {"agree": 4, "disagree": 0}, "on_each_pair's_order": {"agree": 6, "disagree": 0}, "mean_difference": 0.307, "mean_absolute_difference_as_percent_of_the_mean_size": 10.3, "mean_absolute_difference_in_changes_between_members_as_percent_of_their_mean_size": 6.8}}}, {"quantity": "change in the ideal work of separation, in eV for each guest, when the boundary is parted into two free faces, with the guest in its lowest form on or just under either face", "methods_and_checks": ["r²SCAN relaxations, from a learned potential's search, with the other methods as single points on those structures, scaled to their own lattices. They're at 0 K, with one guest in a small periodic cell. A guest is kept to its named sort of site, in the bulk too, though it may prefer another. In our tests on 6 cases in conducting compounds, twice the area moved the lowest segregation energy by 0.03 eV on average (3% of the mean size, and at most 0.05 eV), and the change in the work of separation by 0.02 eV on average (2% of the mean size, and at most 0.03 eV). Harder searches on other potentials found a form over 0.05 eV lower, in the bulk or at the boundary, in 1 of 20 random cases, and on the faces in 1 of 20. The wider cells were of NiAl, RuAl and TiN, the searches were in those, ZrN and TaN, and neither had a silicide or an antisite. Too few measurements could be compared to pass or fail our changes to cohesion in conducting compounds. r²SCAN had the right sign for 0 of 2 guests that mechanical tests find to strengthen NiAl's boundaries, or for 2 of 2 with the guest left where the cut finds it. No other compound was checked."], "members": [{"member": "(103)[010] symmetric tilt boundary", "note": "In the perfect crystal's larger cell, r²SCAN's final single point has forces of up to 0.28 eV/Å, so that form may lie somewhat lower.", "r²SCAN": -0.27, "PBEsol": -0.25, "RPBE": -0.27}, {"member": "(211) twin boundary", "note": "In the perfect crystal's larger cell, r²SCAN's final single point has forces of up to 0.28 eV/Å, so that form may lie somewhat lower.", "r²SCAN": -0.11, "PBEsol": -0.16, "RPBE": -0.13}, {"member": "(112)[1-10] symmetric tilt boundary", "r²SCAN": 0.04, "PBEsol": 0.12, "RPBE": 0.02}, {"member": "(114)[1-10] symmetric tilt boundary", "note": "In the perfect crystal's larger cell, r²SCAN's final single point has forces of up to 0.28 eV/Å, so that form may lie somewhat lower. In r²SCAN, on the faces, the cell without the guest is magnetic, which may be an artefact. So its faces are metastable, and the value of a guest that disturbs them is unsure by up to about 0.4 eV.", "r²SCAN": 1.34, "PBEsol": 1.29, "RPBE": 1.22}], "agreement": {"margin": 0.05, "all methods": {"on_each_member's_sign": {"agree": 3, "disagree": 0, "too_close_to_tell": 1}, "on_each_pair's_order": {"agree": 6, "disagree": 0}}, "PBEsol against r²SCAN": {"on_each_member's_sign": {"agree": 3, "disagree": 0, "too_close_to_tell": 1}, "on_each_pair's_order": {"agree": 6, "disagree": 0}, "mean_difference": 0.0, "mean_absolute_difference_as_percent_of_the_mean_size": 11.4, "mean_absolute_difference_in_changes_between_members_as_percent_of_their_mean_size": 9.2}, "RPBE against r²SCAN": {"on_each_member's_sign": {"agree": 3, "disagree": 0, "too_close_to_tell": 1}, "on_each_pair's_order": {"agree": 6, "disagree": 0}, "mean_difference": -0.04, "mean_absolute_difference_as_percent_of_the_mean_size": 9.1, "mean_absolute_difference_in_changes_between_members_as_percent_of_their_mean_size": 7.2}}}]}